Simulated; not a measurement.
{"material": "NiAl(110) on YF₃(001) (β-YF₃ structure)", "family": "metal films on oxides and halides", "design": {"metal": "NiAl(110)", "substrate": "YF3(001)"}, "interface": "NiAl(110) on YF₃(001) (β-YF₃ structure)", "metal_structure": "caesium chloride", "model": "A clean film on a clean face, at 0 K. It is strained to a common cell with at least six of its atoms to a layer, and never to a smaller one or a multiple of that, even where the two lattices match, so it usually meets the face at many different sites. The work of adhesion is the work to part them, or twice the metal's surface energy if that is less. The contact angle follows from it by the Young–Dupré equation.", "method": "r²SCAN+rVV10 with PAW at 450 eV, in the DFT code. The learned potential PET-MAD searched for the face's reconstruction and the film's placing, and DFT relaxed the lowest that it found, with the ceramic's lower half held and the film's outer layers rigid. There is no dipole correction. Each material's crystal and surface energy, and an insulator's band edges, were calculated once beforehand, and aren't among this design's timed runs.", "check_against_measurements": {"summary": "The work of adhesion was compared with published wetting, mostly read at second hand (Harding 1970, Ogino 1973, Li 1992, Gladkikh 2015, and others). Nearly all is of liquid drops, whose works were divided by 0.78, the median ratio of the liquids' measured tensions to the calculated surface energies. On 46 pairs, changes were 0.73 J/m² off, against 0.84 for predicting none, but changes of substrate alone were no better than predicting none, and Fe, Co and Ni on silica came out about 1 J/m² too low. So the least change is supported only for a change of metal. A single contact angle, fitted to all pairs, does better, at 0.60. Pairs that reacted in the laboratory were left out, though some are allowed here, such as Ti on MgO. The angle was not scored, and the height and the barrier are unchecked. Three pairs that were found later, on Y₂O₃ and BaTiO₃, were missed by 0.4 to 0.6 J/m², and leave those figures nearly as they are. Only 16 of the listed crystals were compared, so the rest are unchecked, as are films of Sb, Bi and compounds.", "properties": {"work of adhesion": {"bar": "missed, with an error in a change of 0.73 J/m² where at most 0.45 was allowed, and 73% of signs right where 80% were needed", "least_change_taken_as_resolved": "0.8 J/m²"}}, "failed": {"a work of adhesion's change between two substrates": "an error in a change of 0.68 J/m², against a bar of 0.45 and 0.60 for predicting no change"}}, "known_limit": "The work to part is the strained film's, while the metal's surface energy is the unstrained one. The contact angle, the cap on the work of adhesion and any interface energy therefore mix the two, and may be biased where the strain changes the film's area by over 5%, as it does in this cell. The size of that bias wasn't calculated.", "warnings": ["The film is perfectly ordered, and none of its elements is let gather at a face. Its contact angle is only formal."], "work_of_adhesion_J_per_m2": 0.65, "work_to_part_J_per_m2": 0.65, "work_to_part_before_sides_relax_J_per_m2": 1.23, "work_to_part_by_PET_MAD_J_per_m2": 0.52, "given_back_as_sides_relax_J_per_m2": {"film": 0.13, "ceramic": 0.44}, "contact_angle_degrees": 132, "metal_surface_energy_J_per_m2": 2.0, "ceramic_surface_energy_mean_of_both_faces_J_per_m2": 1.05, "first_layer_above_highest_ceramic_atom_angstrom": 1.97, "first_layer_to_nearest_ceramic_atom": {"Al–F": {"least_angstrom": 1.84, "mean_angstrom": 2.68, "film_atoms": 12, "film_atoms_near_the_least": 6, "near_means_within_angstrom": 0.35}, "Al–Y": {"least_angstrom": 3.2, "mean_angstrom": 3.47, "film_atoms": 12, "film_atoms_near_the_least": 6, "near_means_within_angstrom": 0.35}, "Ni–F": {"least_angstrom": 2.81, "mean_angstrom": 3.14, "film_atoms": 12, "film_atoms_near_the_least": 8, "near_means_within_angstrom": 0.35}, "Ni–Y": {"least_angstrom": 3.16, "mean_angstrom": 3.75, "film_atoms": 12, "film_atoms_near_the_least": 5, "near_means_within_angstrom": 0.35}}, "in_the_top_angstrom_of_a_cell_of_the_bare_face": "3 F and 1 Y", "area_angstrom2": 130.6, "film_principal_strains": [-0.0229, -0.0355], "angle_as_laid_between_film_shortest_in_plane_bond_and_face_shortest_repeat_degrees": 0.0, "k_mesh": [4, 2, 1], "electron_barrier_with_HSE06_edges_eV": 3.89, "ceramic_HSE06_gap_on_its_mesh_eV": 10.32, "barrier_range_over_the_middle_atoms_eV": 1.21, "barrier_definition": "The bulk's HSE06 conduction edge, lined up on the electrostatic potential at the slab's middle atoms, less the slab's r²SCAN+rVV10 Fermi level. The range is the span of those atoms' line-ups. That span is between single sites of a thin, relaxed slab, and isn't the mean's error. In 173 test designs the innermost atoms alone moved the mean by at most about 0.25 eV.", "bulk_HSE06_and_r2SCAN_edges_seconds_on_16_CPUs": 31, "crystals": ["YF₃ is indexed in Pnma, with a = 6.364 Å, b = 6.838 Å, c = 4.347 Å, as DFT relaxed it. It started from the Crystallography Open Database's entry 4124705, which PET-MAD relaxed first.", "NiAl is indexed in Pm-3m, with a = 2.857 Å, as DFT relaxed it. It started from the Crystallography Open Database's entry 9008802, which PET-MAD relaxed first."], "structure_relaxed_by_PET_MAD": {"cell_angstrom": [[0.0, 6.838, 0.0], [-19.093, 0.0, 0.0], [0.0, 0.0, 27.662]], "elements": ["F", "F", "F", "F", "F", "F", "F", "F", "F", "Y", "Y", "Y", "Y", "Y", "Y", "F", "F", "F", "F", "F", "F", "F", "F", "F", "F", "F", "F", "F", "F", "F", "F", "F", "F", "Y", "Y", "Y", "Y", "Y", "Y", "F", "F", "F", "F", "F", "F", "F", "F", "F", "F", "F", "F", "F", "F", "F", "F", "F", "F", "Y", "Y", "Y", "Y", "Y", "Y", "F", "F", "F", "F", "F", "F", "F", "F", "F", "F", "F", "F", "F", "F", "F", "F", "F", "F", "Y", "Y", "Y", "Y", "Y", "Y", "F", "F", "F", "F", "F", "F", "F", "F", "F", "Al", "Al", "Al", "Al", "Al", "Al", "Al", "Al", "Al", "Al", "Al", "Al", "Ni", "Ni", "Ni", "Ni", "Ni", "Ni", "Ni", "Ni", "Ni", "Ni", "Ni", "Ni", "Al", "Al", "Al", "Al", "Al", "Al", "Al", "Al", "Al", "Al", "Al", "Al", "Ni", "Ni", "Ni", "Ni", "Ni", "Ni", "Ni", "Ni", "Ni", "Ni", "Ni", "Ni", "Al", "Al", "Al", "Al", "Al", "Al", "Al", "Al", "Al", "Al", "Al", "Al", "Ni", "Ni", "Ni", "Ni", "Ni", "Ni", "Ni", "Ni", "Ni", "Ni", "Ni", "Ni", "Al", "Al", "Al", "Al", "Al", "Al", "Al", "Al", "Al", "Al", "Al", "Al", "Ni", "Ni", "Ni", "Ni", "Ni", "Ni", "Ni", "Ni", "Ni", "Ni", "Ni", "Ni"], "positions_angstrom": [[-10.208, 3.184, 5.501], [-3.843, 3.184, 5.501], [-16.572, 3.184, 5.501], [-10.207, 0.232, 5.5], [-3.842, 0.232, 5.5], [-16.571, 0.232, 5.5], [-12.457, 5.128, 6.167], [-6.093, 5.128, 6.167], [-18.822, 5.128, 6.167], [-8.748, 1.709, 6.3], [-2.383, 1.709, 6.3], [-15.112, 1.709, 6.3], [-10.352, 5.128, 6.665], [-3.988, 5.128, 6.665], [-16.717, 5.128, 6.665], [-6.647, 1.709, 6.825], [-0.283, 1.709, 6.825], [-13.012, 1.709, 6.825], [-8.39, 3.858, 6.897], [-2.026, 3.858, 6.897], [-14.755, 3.858, 6.897], [-8.39, 6.398, 6.897], [-2.026, 6.398, 6.897], [-14.755, 6.398, 6.897], [-11.573, 3.779, 8.04], [-5.208, 3.779, 8.04], [-17.937, 3.779, 8.04], [-11.573, 6.478, 8.039], [-5.208, 6.478, 8.039], [-17.937, 6.478, 8.039], [-9.711, 1.71, 8.199], [-3.347, 1.71, 8.199], [-16.075, 1.71, 8.199], [-7.102, 5.129, 8.245], [-0.738, 5.129, 8.245], [-13.466, 5.129, 8.245], [-11.897, 1.71, 8.853], [-5.532, 1.71, 8.853], [-18.261, 1.71, 8.853], [-9.408, 5.129, 8.955], [-3.043, 5.129, 8.955], [-15.772, 5.129, 8.955], [-7.421, 2.987, 9.094], [-1.056, 2.987, 9.094], [-13.785, 2.987, 9.094], [-7.421, 0.432, 9.094], [-1.056, 0.432, 9.094], [-13.785, 0.432, 9.094], [-10.536, 2.974, 10.265], [-4.24, 2.982, 10.283], [-16.934, 3.0, 10.278], [-10.534, 0.43, 10.259], [-4.264, 0.436, 10.306], [-16.896, 0.435, 10.267], [-12.506, 5.1, 10.431], [-6.176, 5.126, 10.428], [-18.882, 5.166, 10.415], [-8.656, 1.695, 10.536], [-2.344, 1.713, 10.491], [-15.061, 1.723, 10.61], [-10.26, 5.12, 10.966], [-3.97, 5.125, 11.053], [-16.726, 5.145, 10.986], [-6.52, 1.706, 11.246], [-0.118, 1.716, 11.138], [-12.824, 1.671, 11.14], [-8.406, 3.822, 11.451], [-2.042, 3.822, 11.262], [-14.856, 3.897, 11.425], [-8.424, 6.374, 11.423], [-2.05, 6.429, 11.192], [-14.818, 6.425, 11.541], [-11.37, 3.872, 12.504], [-5.243, 3.853, 12.531], [-18.031, 3.889, 12.562], [-11.441, 6.377, 12.468], [-5.336, 6.388, 12.589], [-17.826, 6.383, 12.58], [-9.598, 1.708, 12.535], [-3.328, 1.678, 12.516], [-16.17, 1.77, 12.562], [-7.148, 5.1, 12.816], [-0.869, 5.198, 12.618], [-13.326, 5.06, 12.648], [-11.667, 1.709, 13.054], [-5.35, 1.681, 13.16], [-18.265, 1.731, 13.144], [-9.297, 5.023, 13.618], [-2.987, 5.202, 13.134], [-14.995, 5.114, 14.054], [-7.056, 3.015, 13.889], [-1.166, 3.063, 13.667], [-13.441, 2.992, 13.438], [-7.498, 0.402, 13.745], [-0.895, 0.386, 13.479], [-13.284, 0.316, 13.855], [-17.646, 7.292, 16.083], [-22.454, 7.368, 15.934], [-19.271, 5.05, 16.072], [-35.205, 9.546, 15.98], [-27.209, 7.379, 15.53], [-24.074, 5.121, 15.922], [-20.857, 9.668, 15.437], [-31.996, 7.272, 15.761], [-28.814, 5.053, 15.404], [-25.693, 9.749, 15.815], [-33.613, 5.002, 15.831], [-30.399, 9.612, 16.061], [-18.487, 9.565, 16.13], [-23.258, 9.64, 16.052], [-20.06, 7.386, 16.079], [-16.912, 4.995, 16.214], [-28.057, 9.608, 16.186], [-24.832, 7.447, 16.135], [-21.662, 5.056, 16.096], [-32.794, 9.567, 16.162], [-29.582, 7.32, 16.071], [-26.468, 5.154, 16.185], [-34.37, 7.317, 16.234], [-31.167, 5.039, 16.13], [-19.289, 8.459, 18.09], [-24.038, 8.51, 18.098], [-20.875, 6.207, 18.064], [-17.695, 10.728, 18.123], [-28.826, 8.465, 18.105], [-25.63, 6.233, 18.107], [-22.465, 10.77, 18.055], [-33.591, 8.471, 18.117], [-30.394, 6.189, 18.074], [-27.245, 10.773, 18.096], [-35.189, 6.18, 18.124], [-31.998, 10.741, 18.095], [-16.892, 8.468, 18.167], [-21.665, 8.496, 18.081], [-18.495, 6.182, 18.156], [-34.383, 10.754, 18.077], [-26.435, 8.492, 18.031], [-23.254, 6.218, 18.095], [-20.084, 10.728, 18.094], [-31.21, 8.443, 18.107], [-28.022, 6.215, 18.046], [-24.857, 10.771, 18.072], [-32.786, 6.182, 18.048], [-29.616, 10.76, 18.126], [-17.686, 7.336, 20.142], [-22.46, 7.336, 20.142], [-19.277, 5.057, 20.142], [-35.188, 9.616, 20.142], [-27.233, 7.336, 20.142], [-24.051, 5.057, 20.142], [-20.868, 9.616, 20.142], [-32.006, 7.336, 20.142], [-28.824, 5.057, 20.142], [-25.642, 9.616, 20.142], [-33.597, 5.057, 20.142], [-30.415, 9.616, 20.142], [-18.482, 9.616, 20.142], [-23.255, 9.616, 20.142], [-20.073, 7.336, 20.142], [-16.891, 5.057, 20.142], [-28.028, 9.616, 20.142], [-24.846, 7.336, 20.142], [-21.664, 5.057, 20.142], [-32.802, 9.616, 20.142], [-29.62, 7.336, 20.142], [-26.437, 5.057, 20.142], [-34.393, 7.336, 20.142], [-31.211, 5.057, 20.142], [-19.277, 8.476, 22.162], [-24.051, 8.476, 22.162], [-20.868, 6.196, 22.162], [-17.686, 10.755, 22.162], [-28.824, 8.476, 22.162], [-25.642, 6.196, 22.162], [-22.46, 10.755, 22.162], [-33.597, 8.476, 22.162], [-30.415, 6.196, 22.162], [-27.233, 10.755, 22.162], [-35.188, 6.196, 22.162], [-32.006, 10.755, 22.162], [-16.891, 8.476, 22.162], [-21.664, 8.476, 22.162], [-18.482, 6.196, 22.162], [-34.393, 10.755, 22.162], [-26.437, 8.476, 22.162], [-23.255, 6.196, 22.162], [-20.073, 10.755, 22.162], [-31.21, 8.476, 22.162], [-28.028, 6.196, 22.162], [-24.846, 10.755, 22.162], [-32.802, 6.196, 22.162], [-29.619, 10.755, 22.162]]}, "structure_relaxed_by_DFT": {"cell_angstrom": [[0.0, 6.838, 0.0], [-19.093, 0.0, 0.0], [0.0, 0.0, 27.662]], "elements": ["F", "F", "F", "F", "F", "F", "F", "F", "F", "Y", "Y", "Y", "Y", "Y", "Y", "F", "F", "F", "F", "F", "F", "F", "F", "F", "F", "F", "F", "F", "F", "F", "F", "F", "F", "Y", "Y", "Y", "Y", "Y", "Y", "F", "F", "F", "F", "F", "F", "F", "F", "F", "F", "F", "F", "F", "F", "F", "F", "F", "F", "Y", "Y", "Y", "Y", "Y", "Y", "F", "F", "F", "F", "F", "F", "F", "F", "F", "F", "F", "F", "F", "F", "F", "F", "F", "F", "Y", "Y", "Y", "Y", "Y", "Y", "F", "F", "F", "F", "F", "F", "F", "F", "F", "Al", "Al", "Al", "Al", "Al", "Al", "Al", "Al", "Al", "Al", "Al", "Al", "Ni", "Ni", "Ni", "Ni", "Ni", "Ni", "Ni", "Ni", "Ni", "Ni", "Ni", "Ni", "Al", "Al", "Al", "Al", "Al", "Al", "Al", "Al", "Al", "Al", "Al", "Al", "Ni", "Ni", "Ni", "Ni", "Ni", "Ni", "Ni", "Ni", "Ni", "Ni", "Ni", "Ni", "Al", "Al", "Al", "Al", "Al", "Al", "Al", "Al", "Al", "Al", "Al", "Al", "Ni", "Ni", "Ni", "Ni", "Ni", "Ni", "Ni", "Ni", "Ni", "Ni", "Ni", "Ni", "Al", "Al", "Al", "Al", "Al", "Al", "Al", "Al", "Al", "Al", "Al", "Al", "Ni", "Ni", "Ni", "Ni", "Ni", "Ni", "Ni", "Ni", "Ni", "Ni", "Ni", "Ni"], "positions_angstrom": [[-10.208, 3.184, 5.501], [-3.843, 3.184, 5.501], [-16.572, 3.184, 5.501], [-10.207, 0.232, 5.5], [-3.842, 0.232, 5.5], [-16.571, 0.232, 5.5], [-12.457, 5.128, 6.167], [-6.093, 5.128, 6.167], [-18.822, 5.128, 6.167], [-8.748, 1.709, 6.3], [-2.383, 1.709, 6.3], [-15.112, 1.709, 6.3], [-10.352, 5.128, 6.665], [-3.988, 5.128, 6.665], [-16.717, 5.128, 6.665], [-6.647, 1.709, 6.825], [-0.283, 1.709, 6.825], [-13.012, 1.709, 6.825], [-8.39, 3.858, 6.897], [-2.026, 3.858, 6.897], [-14.755, 3.858, 6.897], [-8.39, 6.398, 6.897], [-2.026, 6.398, 6.897], [-14.755, 6.398, 6.897], [-11.573, 3.779, 8.04], [-5.208, 3.779, 8.04], [-17.937, 3.779, 8.04], [-11.573, 6.478, 8.039], [-5.208, 6.478, 8.039], [-17.937, 6.478, 8.039], [-9.711, 1.71, 8.199], [-3.347, 1.71, 8.199], [-16.075, 1.71, 8.199], [-7.102, 5.129, 8.245], [-0.738, 5.129, 8.245], [-13.466, 5.129, 8.245], [-11.897, 1.71, 8.853], [-5.532, 1.71, 8.853], [-18.261, 1.71, 8.853], [-9.408, 5.129, 8.955], [-3.043, 5.129, 8.955], [-15.772, 5.129, 8.955], [-7.421, 2.987, 9.094], [-1.056, 2.987, 9.094], [-13.785, 2.987, 9.094], [-7.421, 0.432, 9.094], [-1.056, 0.432, 9.094], [-13.785, 0.432, 9.094], [-10.514, 2.982, 10.246], [-4.227, 2.976, 10.261], [-16.927, 3.007, 10.25], [-10.504, 0.419, 10.231], [-4.266, 0.439, 10.286], [-16.879, 0.439, 10.246], [-12.486, 5.09, 10.394], [-6.148, 5.123, 10.327], [-18.879, 5.173, 10.37], [-8.649, 1.694, 10.537], [-2.336, 1.704, 10.506], [-15.051, 1.737, 10.628], [-10.229, 5.12, 10.992], [-3.991, 5.12, 11.04], [-16.738, 5.156, 10.994], [-6.51, 1.705, 11.209], [-0.092, 1.734, 11.09], [-12.777, 1.641, 11.067], [-8.386, 3.822, 11.464], [-2.04, 3.814, 11.26], [-14.872, 3.936, 11.36], [-8.398, 6.369, 11.426], [-2.066, 6.401, 11.14], [-14.811, 6.446, 11.54], [-11.364, 3.867, 12.477], [-5.289, 3.848, 12.48], [-18.065, 3.896, 12.506], [-11.455, 6.381, 12.412], [-5.388, 6.389, 12.53], [-17.849, 6.396, 12.543], [-9.615, 1.7, 12.494], [-3.364, 1.675, 12.485], [-16.208, 1.794, 12.514], [-7.171, 5.095, 12.903], [-0.901, 5.212, 12.63], [-13.319, 5.047, 12.621], [-11.678, 1.705, 13.034], [-5.375, 1.673, 13.151], [-18.293, 1.746, 13.139], [-9.34, 5.052, 13.598], [-3.034, 5.218, 13.072], [-14.977, 5.067, 14.006], [-7.058, 2.988, 13.884], [-1.177, 3.074, 13.66], [-13.494, 2.929, 13.203], [-7.519, 0.415, 13.745], [-0.953, 0.45, 13.293], [-13.261, 0.299, 13.851], [-17.654, 7.29, 16.063], [-22.44, 7.35, 15.919], [-19.279, 5.057, 16.048], [-35.203, 9.542, 15.966], [-27.202, 7.367, 15.556], [-24.069, 5.097, 15.919], [-20.854, 9.666, 15.452], [-32.017, 7.281, 15.756], [-28.82, 5.053, 15.429], [-25.694, 9.736, 15.844], [-33.638, 5.008, 15.794], [-30.416, 9.612, 16.03], [-18.489, 9.572, 16.139], [-23.256, 9.618, 16.065], [-20.059, 7.393, 16.098], [-16.926, 4.986, 16.205], [-28.071, 9.602, 16.178], [-24.816, 7.435, 16.128], [-21.662, 5.045, 16.114], [-32.797, 9.584, 16.166], [-29.596, 7.323, 16.081], [-26.467, 5.146, 16.174], [-34.375, 7.313, 16.233], [-31.189, 5.038, 16.13], [-19.289, 8.464, 18.079], [-24.048, 8.508, 18.083], [-20.875, 6.203, 18.058], [-17.701, 10.73, 18.109], [-28.831, 8.463, 18.087], [-25.634, 6.228, 18.084], [-22.473, 10.763, 18.046], [-33.593, 8.471, 18.103], [-30.402, 6.192, 18.05], [-27.242, 10.768, 18.071], [-35.193, 6.173, 18.103], [-32.001, 10.749, 18.082], [-16.893, 8.469, 18.152], [-21.667, 8.495, 18.059], [-18.498, 6.182, 18.14], [-34.386, 10.753, 18.063], [-26.447, 8.48, 18.001], [-23.252, 6.218, 18.072], [-20.095, 10.727, 18.087], [-31.215, 8.447, 18.09], [-28.024, 6.208, 18.044], [-24.86, 10.769, 18.073], [-32.796, 6.182, 18.036], [-29.614, 10.766, 18.104], [-17.692, 7.337, 20.124], [-22.466, 7.337, 20.124], [-19.284, 5.058, 20.124], [-35.194, 9.617, 20.124], [-27.239, 7.337, 20.124], [-24.057, 5.058, 20.124], [-20.875, 9.617, 20.124], [-32.012, 7.337, 20.124], [-28.83, 5.058, 20.124], [-25.648, 9.617, 20.124], [-33.603, 5.058, 20.124], [-30.421, 9.617, 20.124], [-18.488, 9.617, 20.124], [-23.261, 9.617, 20.124], [-20.079, 7.337, 20.124], [-16.897, 5.058, 20.124], [-28.035, 9.617, 20.124], [-24.852, 7.337, 20.124], [-21.67, 5.058, 20.124], [-32.808, 9.617, 20.124], [-29.626, 7.337, 20.124], [-26.444, 5.058, 20.124], [-34.399, 7.337, 20.124], [-31.217, 5.058, 20.124], [-19.284, 8.477, 22.144], [-24.057, 8.477, 22.144], [-20.875, 6.197, 22.144], [-17.692, 10.756, 22.144], [-28.83, 8.477, 22.144], [-25.648, 6.197, 22.144], [-22.466, 10.756, 22.144], [-33.603, 8.477, 22.144], [-30.421, 6.197, 22.144], [-27.239, 10.756, 22.144], [-35.194, 6.197, 22.144], [-32.012, 10.756, 22.144], [-16.897, 8.477, 22.144], [-21.67, 8.477, 22.144], [-18.488, 6.197, 22.144], [-34.399, 10.756, 22.144], [-26.444, 8.477, 22.144], [-23.261, 6.197, 22.144], [-20.079, 10.756, 22.144], [-31.217, 8.477, 22.144], [-28.035, 6.197, 22.144], [-24.852, 10.756, 22.144], [-32.808, 6.197, 22.144], [-29.626, 10.756, 22.144]]}, "run_times": ["search of a film's placings with PET-MAD (192 atoms): 284 s on 16 vCPUs (AMD EPYC).", "r²SCAN+rVV10 relaxation of a slab, 5 runs (96 to 192 atoms): 115 to 1,460 s each on 16 vCPUs (AMD EPYC).", "r²SCAN+rVV10 levels of a slab (192 atoms): 190 s on 16 vCPUs (Intel Xeon)."]}